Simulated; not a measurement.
{"formula": "TiFeRuSi", "space_group": "F-43m", "property": "point defect", "of": {"defect": "Si vacancy"}, "method": {"name": "HSE06 supercell at one k-point, with the atoms held where r²SCAN left them after a search in PBEsol, and corrected for its size", "program": "VASP 6.6.1, with our DFT code for the band gap and the permittivities, and pydefect 0.10.1 for the correction"}, "notes": ["Charges from +2 to −4 were calculated, in a supercell of 64 atoms whose images lie 10.1 Å apart. There, at one mean-value k-point, away from Γ, VASP relaxed ten defect structures with PBEsol, and then, with r²SCAN, the best at each charge that the defect held. A relaxation stops, often at its first step in the second functional, once it is predicted to gain under 4 meV more in the first or 8 meV in the second, and that gain is counted. One that runs out of steps may have up to 50 meV left. The size correction (after Kumagai and Oba) uses a static permittivity of 52.", "VASP then ran HSE06 on one of the defect's structures and on the perfect cell, with the atoms held. Those are the states that were stable in r²SCAN or might become so, and the hybrid hasn't tested any other charge. The valence-band top is the perfect cell's highest level, moved by r²SCAN's step from its k-point to the true top, and the gap of 1.4 eV is HSE06's by our DFT code.", "HSE06 may make the gap of a non-magnetic compound of Fe far too wide, as it does pyrite's by over 1 eV, so levels may lie nearer one edge or both than is given.", "The remaining notes are on the crystal's structure and ground state.", "r²SCAN puts the magnetic metals Cr, Fe and Co too low in energy beside many of their compounds, so one that has been made can seem unstable, most of all where that element is among its competing phases.", "In an intermetallic compound, boride, carbide or silicide of a transition metal, the gap in r²SCAN can be too wide as well as too narrow."], "caution": "Some of these results are doubtful; see the notes after them.", "structure": {"cell": {"a": 5.821}, "sites": [["Ti", "4a", 0, 0, 0], ["Fe", "4c", 0.25, 0.25, 0.25], ["Ru", "4d", 0.75, 0.75, 0.75], ["Si", "4b", 0.5, 0.5, 0.5]], "relaxed_in": "r²SCAN", "starting_structure": "a calculated one from the Open Quantum Materials Database"}, "values": {"host_band_gap_eV": 1.37, "stable_charges": null, "transition_levels": [{"charges": "0/-1", "above_valence_band_eV": null, "below_conduction_band_eV": null}, {"charges": "-1/-2", "above_valence_band_eV": null, "below_conduction_band_eV": null}, {"charges": "-2/-3", "above_valence_band_eV": null, "below_conduction_band_eV": null}, {"charges": "-3/-4", "above_valence_band_eV": null, "below_conduction_band_eV": null}]}, "ground_state": {"method": "r²SCAN", "program": "our DFT code", "energy_above_hull_meV_per_atom": 39, "magnetic_order": "none"}, "notes_on_the_results": {"notes": ["As the Fermi level rises through the gap, the defect's charge seems to go from 0 to −1, then −2, then −3, then −4. (0/−1) isn't settled: at a charge of 0, a further hole may well be held like the one before it, but this method can't show by how much. (−1/−2) isn't settled: at a charge of −1, a further hole may well be held like the one before it, but this method can't show by how much. (−2/−3) isn't settled: at a charge of −2, a further hole may well be held like the one before it, but this method can't show by how much. (−3/−4) isn't settled: at a charge of −3, its hole might trap itself in so polar a crystal, and no distortion that would trap it was calculated. It isn't known whether the defect can turn positive.", "Counting from the valence-band top, the study from r²SCAN's energies, in the same gap, has (0/−1) not settled; (−1/−2) not settled; (−2/−3) not settled; (−3/−4) not settled. Not all of that study's levels are settled.", "At a charge of −4, its 4 nearest Fe (at first 2.52 Å away) move about 0.05 Å outwards, its 4 nearest Ru (at first 2.52 Å away) move by under 0.05 Å on average, and its 6 nearest Ti (at first 2.91 Å away) move about 0.05 Å inwards."], "on_the_method": {"known_error": "This sort of defect wasn't checked systematically, but donors' levels deeper than 0.1 eV were 0.3 eV from measured ones on average, and anion vacancies' 0.5 eV."}}, "run_times": {"this_property": ["Our DFT code, r²SCAN single point (4 atoms, 6×6×6 k-mesh): 5 s on 4 vCPUs (AMD EPYC).", "Our DFT code, HSE06 single point with band energies (4 atoms, 7×7×7 k-mesh, bands at 2 k-points): 20 s on 16 vCPUs (AMD EPYC).", "Our DFT code, r²SCAN single point with band energies (4 atoms, 7×7×7 k-mesh, bands at 4 k-points): 5 s on 4 vCPUs (AMD EPYC).", "Our DFT code, r²SCAN DFPT Γ-point phonons, permittivity and Born charges with their ground state (4 atoms, 9×9×9 k-mesh, further k-points of its own for the field's response): 31 s on 4 vCPUs (AMD EPYC).", "pydefect, finite-size charge corrections, 10 runs: 2 to 3 s each on 4 vCPUs, summing to 21 s.", "Its runs, timed or not, include those on the perfect crystal, and the semilocal search for the defect's structures."]}}